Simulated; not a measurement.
{"molecule": "TeCl(OiPr)", "what": "The cross section and rate for the ionisation of chloro(isopropoxo)tellurium by electrons, with its polarisability, in the gas", "formula": "C3H7ClOTe", "ligands": {"OiPr": "isopropoxo"}, "about": "Each species is calculated as one molecule in vacuum, in its lowest form found. Molecules are chosen to fill series, and some have never been made.", "series": ["The ions of MCl(OiPr), in the gas", "The ions of Te(OiPr)X, in the gas", "The ions of TeClX, in the gas", "The ions of TeCl₂₋ₙ(OiPr)ₙ, in the gas"], "method": {"structure": "The lowest form found of the neutral, a singlet, from starts that the learned potential OrbMol-v2 proposed. It was relaxed in ωB97X-D3(BJ), in PySCF.", "cross_section": "The binary-encounter-Bethe (BEB) model of Kim and Rudd (Phys. Rev. A 50, 3954), a formula with no fitted constant, on the binding and kinetic energies of Hartree–Fock orbitals from PySCF 2.15.1. Those are in def2-TZVP. The level with the largest share (93%) of the orbital that ωB97X-D3(BJ)'s ion lacks is moved to ωB97M-V's vertical ionisation energy, as is any that lies above that, and the others keep Hartree–Fock's energies, which are often too deep. The rates depend strongly on those levels, so they're rougher than the peak. It's the total over all the ions that a collision gives, but leaves out excitation followed by autoionisation. Orbitals of like energies are listed together. Atoms beyond Ne have that basis uncontracted, and SBKJC core potentials, after Huo and Kim (Chem. Phys. Lett. 319, 576). Ionisation from those cores is left out.", "on_G₀W₀'s_levels": "The same sum, on ωB97X-D3(BJ)'s orbitals in that basis, with their binding energies from PySCF's G₀W₀ (density-fitted, by analytic continuation), and with no level moved. Each estimates a band of the photoelectron spectrum, without spin–orbit coupling, though beyond about 20 eV a real band often breaks up into satellites. Levels that DFT puts deeper than 40 eV only keep DFT's energies, and are marked so. A level's make-up is Löwdin's, in the free atoms' orbitals.", "dipole_and_polarisability": "ωB97M-V without its VV10 term, in PySCF, with all electrons in x2c-TZVPPall and diffuse functions. The polarisability is the electronic part alone, from the dipole in small static fields."}, "checks_against_measurements": ["On 13 measured peak cross sections of main-group molecules (etchants, CO2 and halides of Si, Ga, Ge and Sn), BEB on Hartree–Fock's levels is off by a mean of 1.54 Å² (20.6%), and it misses the limits that were set beforehand (20% in values, 50% in their differences, and 85% of those with the right sign). Its mean signed error is -9.8%, and its largest is 3.71 Å². Its differences between related molecules are 38% off, and 10 of the 11 that are clearly not zero have the right sign. On those 13, BEB on G₀W₀'s levels is off by 22.7%, and misses the limits too. On 7 more (alcohols, oxides of nitrogen and C2H2), which are too few to judge, the two are off by 12.5% and 20.6%, or 16.1% and 19.5% with a rough value for SiMe4.", "The rates, and the cross sections away from the peak, aren't checked.", "On 240 measured photoelectron bands up to 20 eV, of 50 small closed-shell molecules with no metal (matched in order), G₀W₀ is off by a mean of 0.24 eV (1.6%) and at most 1.0 eV, which passes the limit of 3% that was set beforehand. On 58 measured first bands of closed shells, many with heavy atoms, G₀W₀ is off by a mean of 0.15 eV (1.3%) and at most 0.5 eV, which passes the limit of 3% that was set beforehand. Radicals' aren't checked.", "On 16 measured polarisabilities (of hydrides, halides, three metallocenes and OsO4), ωB97M-V is off by a mean of 0.31 Å³ (3.6%), which passes the limit of 6% that was set beforehand, as do its trends. It had no case like this one, so this counts as unchecked."], "vertical_ionisation_energy_eV": {"ωB97M-V": 8.39, "PBE0-D3(BJ)": 8.26, "r²SCAN-D4": 8.13, "B2GP-PLYP-D3(BJ)": 8.28, "CCSD(T)": 8.36}, "Hartree–Fock_orbitals_[binding_eV,kinetic_eV,electrons]": [[8.5, 17.4, 2, "moved to the ionisation energy"], [11.9, 38.9, 2], [12.3, 39.9, 2], [12.9, 28.6, 2], [13.1, 23.9, 2], [13.5, 28.0, 2], [14.2, 33.8, 2], [14.5, 32.3, 2], [14.9, 32.7, 4], [16.8, 34.7, 4], [17.7, 29.8, 2], [21.2, 30.4, 2], [22.5, 29.8, 2], [25.7, 35.1, 2], [28.5, 38.9, 2], [29.7, 14.5, 2], [36.8, 66.8, 2], [306.0, 435.9, 6], [559.8, 794.5, 2]], "BEB_cross_section_Å²": {"10 eV": 0.464, "12 eV": 1.01, "15 eV": 2.58, "20 eV": 6.3, "30 eV": 11.6, "50 eV": 15.9, "70 eV": 16.8, "100 eV": 16.2, "200 eV": 12.7, "500 eV": 7.41, "1000 eV": 4.47}, "its_peak": {"eV": 72, "Å²": 16.8}, "BEB_rate_coefficient_for_Maxwellian_electrons_m³_per_s": {"kT = 2 eV": {"value": 6e-16, "with_the_methods'_highest_and_lowest_ionisation_energies": [6e-16, 6.9e-16]}, "kT = 3 eV": {"value": 4e-15, "with_the_methods'_highest_and_lowest_ionisation_energies": [4e-15, 4.4e-15]}, "kT = 5 eV": {"value": 2.4e-14, "with_the_methods'_highest_and_lowest_ionisation_energies": [2.4e-14, 2.5e-14]}, "kT = 10 eV": {"value": 1.2e-13, "with_the_methods'_highest_and_lowest_ionisation_energies": [1.2e-13, 1.2e-13]}}, "on_G₀W₀'s_levels": {"G₀W₀_levels_[binding_eV,kinetic_eV,electrons,make-up]": [[8.3, 19.2, 2, "80% Te 5p"], [10.7, 51.2, 2, "55% O 2p"], [11.3, 38.8, 2, "33% Cl 3p, 29% O 2p"], [12.0, 29.1, 2, "54% Cl 3p"], [12.1, 23.3, 2, "83% Cl 3p"], [12.8, 29.9, 2, "47% C 2p"], [13.2, 32.2, 2, "28% C 2p, 20% H 1s"], [13.7, 33.4, 4, "37% C 2p, 24% H 1s"], [14.1, 28.4, 2, "56% C 2p, 34% H 1s"], [15.2, 34.0, 2, "49% C 2p, 23% O 2p"], [15.7, 33.1, 2, "55% C 2p"], [16.4, 30.5, 2, "42% C 2p"], [19.1, 35.6, 2, "27% C 2p, 24% H 1s"], [20.2, 25.7, 2, "46% Te 5s"], [22.7, 35.8, 2, "47% C 2s, 31% H 1s"], [24.8, 39.7, 2, "50% C 2s, 20% H 1s"], [25.1, 14.8, 2, "78% Cl 3s"], [30.9, 65.9, 2, "63% O 2s"], [280.1, 435.5, 6, "99% C 1s", "DFT's"], [523.5, 793.9, 2, "100% O 1s", "DFT's"]], "BEB_cross_section_Å²": {"10 eV": 0.482, "12 eV": 1.18, "15 eV": 3.39, "20 eV": 7.69, "30 eV": 13.6, "50 eV": 18.2, "70 eV": 19.0, "100 eV": 18.2, "200 eV": 14.1, "500 eV": 8.16, "1000 eV": 4.91}, "its_peak": {"eV": 70, "Å²": 19.0}, "BEB_rate_coefficient_for_Maxwellian_electrons_m³_per_s": {"kT = 2 eV": 7.2e-16, "kT = 3 eV": 4.9e-15, "kT = 5 eV": 2.9e-14, "kT = 10 eV": 1.4e-13}, "agreement": "Its first level, at 8.29 eV, is 1% below ωB97M-V's vertical ionisation energy without its spin–orbit shift. Its peak is 13% above that on Hartree–Fock's levels, and its rate at kT = 3 eV is 22% above theirs."}, "in_ωB97M-V": {"dipole_moment_D": 2.19, "mean_polarisability_Å³": 14.4}, "atoms_in_ωB97X-D3(BJ)_Å": "Te 0.000 0.000 0.000; Cl -2.220 -0.666 0.209; C 0.378 2.783 -2.121; C -0.633 1.659 -2.288; C -1.087 1.473 -3.727; O -0.049 0.400 -1.880; H -0.058 3.747 -2.426; H 1.268 2.588 -2.739; H 0.692 2.873 -1.069; H -1.516 1.856 -1.653; H -1.809 0.647 -3.798; H -0.225 1.239 -4.371; H -1.564 2.392 -4.101", "run_times": ["ωB97X-D3(BJ) relaxations of a neutral species, with its vibrations, and its single points in four functionals and with spin–orbit coupling, and its ions at that structure, its Hartree–Fock orbitals and its dipole in small fields, in PySCF (13 atoms): 495 s on 8 vCPUs (AMD EPYC).", "ωB97X-D3(BJ) single points of a neutral and its cation, with the neutral's Hartree–Fock orbitals and G0W0 levels, in PySCF (13 atoms): 139 s on 4 vCPUs (AMD EPYC)."]}